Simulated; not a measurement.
{"formula": "Ca2MgPt4Si3", "space_group": "P-4m2", "property": "optical response and colour of a metal", "method": {"name": "r²SCAN", "program": "dft", "known_error": "In our tests on 21 metals, its reflectance near 633 nm missed the measured one by 4 percentage points in the median, but by 19 to 28 in copper, TiN and AuAl₂, and in an earlier test by 38 in VN."}, "notes": ["The spectrum is that of independent particles, without local fields or spin–orbit coupling. The free electrons' damping isn't calculated, but taken as 0.1 eV. The transitions between bands are smeared by 0.1 eV, and their lifetimes, which would smooth peaks and dips, are left out.", "A reflectance is a flat surface's at normal incidence, and the colour is that of its mirror reflection in daylight. They and ε are means over polarisations. The film is free-standing and has that mean ε, and the sunlight is AM1.5G. The sphere is far smaller than the wavelength, and a value for a range is a mean over photon energy.", "The lowest plasmon is taken as the first energy at which ε₁ rises through zero with an ε₂ under 2, or under 5 if that zero is sharp. The strongest peak of energy loss can lie far higher. Over 8 eV ε₁ often grazes zero, so the plasmon can be many eV wide, and another zero could have counted. Its energy hasn't been tested against measurement."], "structure": {"cell": {"a": 4.192, "c": 10.215}, "sites": [["Ca", "2g", 0, 0.5, 0.254], ["Mg", "1a", 0, 0, 0], ["Pt", "1c", 0.5, 0.5, 0.5], ["Pt", "1d", 0, 0, 0.5], ["Pt", "2g", 0, 0.5, 0.8573], ["Si", "1b", 0.5, 0.5, 0], ["Si", "2g", 0, 0.5, 0.6266]], "relaxed_in": "r²SCAN", "starting_structure": "a calculated one from the Alexandria database"}, "values": {"unscreened_plasma_energy_of_free_electrons_eV": 4.45, "least_unscreened_plasma_energy_over_polarisations_eV": 3.34, "polarisation_of_plasmon_and_onset": "across c", "lowest_plasmon_eV": 16.82, "interband_onset_eV": null, "reflectance_percent": {"450 nm": 46, "550 nm": 55, "633 nm": 61, "650 nm": 62}, "permittivity_at_633_nm": {"ε1": -8.9, "ε2": 12}, "interband_ε2": {"0.5 eV": 70, "0.75 eV": 59, "1 eV": 36, "1.25 eV": 24, "1.5 eV": 19, "2 eV": 11, "3 eV": 8.4, "5 eV": 6.2}, "plasmonic_quality_−ε1/ε2_at_633_nm": 0.73, "colour_CIELAB": {"L*": 80, "a*": 0, "b*": 8, "C*": 8}, "sunlight_absorbed_by_an_opaque_piece_percent": 37, "daylight_through_a_10_nm_film_percent": 39, "width_of_hyperbolic_range_eV": 0.0, "absorption_of_a_small_sphere_in_water_um2_per_um3": {"400 to 700 nm": 27, "700 to 1350 nm": 6.2}, "mean_interband_ε2_from_800_to_2500_nm": 40}, "ground_state": {"method": "r²SCAN", "program": "dft", "energy_above_hull_meV_per_atom": 11, "magnetic_order": "none"}, "notes_on_the_results": {"notes": ["The free electrons' plasma energy is 4.45 eV (4.9 across c and 3.3 along c). The plasmon is given for light polarised across c, where the crystal conducts best. That polarisation's ε₁ first rises through zero at 2.70 eV, but with an ε₂ of 7.8 that is too damped to count as a plasmon. The lowest zero that is sharp, or has little loss, is the plasmon at 16.82 eV. By axis, the lowest plasmons are: none under 8 eV (a zero at 2.70 eV is too damped) across c and 3.32 eV along c.", "For light polarised across c, the ε₂ of the transitions between bands is already over 1 at 0.3 eV, the lowest energy that is looked at, so no onset is given. A clear window, in which it stays under 1 just above the plasmon, is looked for only where the plasmon lies under 5 eV.", "At 633 nm, by axis, ε is −3.7 + 12i across c and −19 + 13i along c. Depending on the polarisation, it reflects 52% across c and 79% along c, a contrast of 26 points by the unrounded values.", "Between 0.5 and 5 eV, a small sphere of it in water absorbs with its most prominent peak at 3.16 eV, where its cross-section for each volume is 53 μm² per μm³ and ε is −2.3 + 3.2i for the polarisation that absorbs most. The sphere's plasmon needs ε₁ near −3.5 and a small ε₂.", "From 5.46 eV to 7.35 eV, ε₁ is negative for one polarisation and positive for another, and that is the widest of several such stretches. But to count as hyperbolic it has to be larger in size than ε₂ in both, and no such range is 0.05 eV wide. Within that stretch it comes nearest at 6.20 eV, where ε is 0.99 + 5.3i across c and −1.1 + 5.4i along c."]}, "run_times": {"this_property": ["r²SCAN single point with independent-particle optics (10 atoms, 384 k-points, 192-point k-mesh for the optics, 144 bands, k·p interpolation between the k-points): 1.9 min on 4 vCPUs (AMD EPYC)."]}}